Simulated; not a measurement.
{"formula": "NiRhIrPt", "space_group": "P4mm", "property": "plasma frequency and Fermi velocity", "method": {"name": "r²SCAN", "program": "The DFT code and BoltzTraP2 26.3.1", "known_error": "In our tests on 28 metals, its plasma frequencies missed the measured ones by 13% in the median and were mostly too high, most of all in the magnets Fe and FeSn, at 1.7 and 2.6 times the measured."}, "notes": ["BoltzTraP2 interpolated the bands from 1176 irreducible k-points. The sums over the Fermi surface are at 300 K, without spin–orbit coupling. The plasma frequency is Drude's, unscreened. All electrons are taken to have one mean free path λ, which isn't calculated. Correlations that make electrons heavier are left out.", "These are the figures of the magnetic order that is given, and can change much with that order.", "The remaining notes are on the crystal's structure and ground state.", "r²SCAN can give a metal moments that are too large, or that the real one lacks, and can choose the wrong order."], "caution": "The crystal's structure or ground state is in some doubt; see the notes after the results.", "values": {"plasma_frequency_eV": 5.1, "rms_fermi_velocity_1e5_m_per_s": 3.81, "resistivity_times_mean_free_path_1e-16_ohm_m2": 7.92, "lowest_plasma_frequency_eV": 3.74, "highest_plasma_frequency_eV": 5.66, "resistivity_times_mean_free_path_along_best_axis_1e-16_ohm_m2": 6.56, "resistivity_times_mean_free_path_along_worst_axis_1e-16_ohm_m2": 13.6}, "structure": {"cell": {"a": 2.703, "c": 7.383}, "sites": [["Ni", "1a", 0, 0, 0], ["Rh", "1a", 0, 0, 0.4841], ["Ir", "1b", 0.5, 0.5, 0.2329], ["Pt", "1b", 0.5, 0.5, 0.7564]], "relaxed_in": "r²SCAN", "starting_structure": "a calculated one from the Alexandria database"}, "ground_state": {"method": "r²SCAN", "program": "dft", "energy_above_hull_meV_per_atom": 35, "magnetic_order": "antiferromagnetic", "kind_of_order_is_decided_in_this_method": false}, "notes_on_the_results": {"notes": ["The plasma frequency is 5.66 eV in the ab plane and 3.74 along c, with a root mean square of 5.10. On their own k-mesh, these sums have 0.92 states per eV and atom at the Fermi level.", "The resistivity times λ is 6.56 × 10⁻¹⁶ Ω m² in the ab plane and 13.6 along c, with a harmonic mean of 7.92.", "The remaining notes are on the crystal's structure and ground state.", "The magnetic order is undecided, since the lowest states are too close to rank with confidence."]}, "run_times": {"this_property": ["r²SCAN single point with band energies, 9 runs (8 atoms, 1,944 k-points, spin-polarised): from 33 s (bands at 75 k-points) to 59 s (bands at 450 k-points) on 16 vCPUs (AMD EPYC), summing to 6.9 min.", "BoltzTraP2, band interpolation and Boltzmann transport, 4 runs (8 atoms): from 7 s (22 bands, 75 irreducible k-points) to 18 s (24 bands, 1,176 irreducible k-points) on 4 vCPUs (AMD EPYC), summing to 41 s.", "Together these used 1.9 vCPU-hours."]}}